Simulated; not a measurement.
{"formula": "Bi3(TeO6)(BO3)", "space_group": "P6_3", "property": "the band gap in the modified Becke–Johnson potential, a semilocal stand-in for a hybrid", "method": {"name": "the mBJ potential, starting from the crystal as relaxed in r²SCAN", "program": "VASP 6.6.1", "run_in": "mBJ", "in_general": "Tran and Blaha's potential (2009) is made for gaps. It is self-consistent on the ground state's structure and magnetic order, without spin–orbit coupling. In our tests against measured gaps, it erred by 0.2 eV without bias for 29 common s–p semiconductors, where r²SCAN was 0.55 too low. mBJ averaged 0.7 too low for wide-gap insulators, 0.4 for empty d shells and 1.3 for copper(I). Open d shells can be far off. VASP gives the potential and its levels, and our own scripts find the band edges.", "caveats": ["The authors of mBJ fitted its two parameters to the measured band gaps of 23 solids, and this crystal may have been among them."]}, "structure": {"cell": {"a": 8.798, "c": 5.87}, "sites": [["Bi", "6c", 0.0491, 0.3466, 0], ["B", "2a", 0, 0, 0.1851], ["Te", "2b", "1/3", "2/3", 0.5275], ["O", "6c", 0.079, 0.1799, 0.6798], ["O", "6c", 0.1249, 0.5842, 0.7161], ["O", "6c", 0.2141, 0.7538, 0.3395]], "relaxed_in": "r²SCAN", "starting_structure": "a measured one from the Crystallography Open Database"}, "values": {"band_gap_in_mBJ_in_eV": 4.06, "excess_of_the_least_direct_gap_over_the_band_gap_in_mBJ_in_eV": 0.15}, "notes_on_the_results": {"notes": ["Band gap in mBJ, by VASP, on the structure that r²SCAN gave: 4.06 eV, indirect, from a point near k = (0, 0, 0.17) to a point near k = (0, 0, 0.38). At their nearest, the two edges' k-points lie 0.23 Å⁻¹ apart. The least direct gap is 4.22 eV, at a point near k = (0, 0, 0.29). Here k is in the reciprocal axes of the conventional cell.", "The potential's strength c, which follows from the cell's mean of |∇ρ|/ρ, is 1.41. Becke and Johnson's own potential has c = 1.", "Band gap in r²SCAN itself, by our DFT code in the ground state: 3.33 eV, indirect, from a point near k = (0, 0, 0.16) to Γ."]}, "run_times": {"this_calculation": ["VASP, mBJ ground state and band-edge search (28 atoms, 36 k-points): 8.2 min on 16 vCPUs (AMD EPYC)."]}}